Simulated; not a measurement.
{"formula": "KEu(SO4)F", "space_group": "P-1", "property": "refractive index and optical absorption", "method": {"name": "r²SCAN by independent particles, moved to HSE06's gap, without excitons, local fields, phonons or spin–orbit coupling", "program": "dft", "known_error": "We have no test on magnets, and in our tests on 54 other crystals with direct gaps over 1.2 eV, it missed the refractive index measured below the gap by 3% on average."}, "notes": ["The onsets share the error of HSE06's gap. In our tests on three rock-salt chalcogenides of divalent europium, HSE06's gap was 1 to 1.5 eV narrower than the measured one, and we have no test on its other compounds.", "The remaining notes are on the crystal's structure and ground state.", "r²SCAN can make the volume of a compound of divalent Eu 5% too small.", "r²SCAN puts europium's filled 4f states too high, so the real gap may be much wider than r²SCAN's.", "r²SCAN can choose the wrong magnetic order, or give one to a crystal that really has none."], "caution": "Some of these results are doubtful; see the notes after them.", "structure": {"cell": {"a": 5.265, "b": 7.218, "c": 7.518, "alpha": 111.96, "beta": 91.46, "gamma": 111.07}, "sites": [["K", "2i", 0.198, 0.3577, 0.1222], ["Eu", "2i", 0.4408, 0.9353, 0.7192], ["S", "2i", 0.1399, 0.3154, 0.63], ["O", "2i", 0.1604, 0.2273, 0.4217], ["O", "2i", 0.1589, 0.7679, 0.3529], ["O", "2i", 0.2498, 0.5567, 0.7147], ["O", "2i", 0.3003, 0.2508, 0.7428], ["F", "2i", 0.2486, 0.9857, 0.0062]], "relaxed_in": "r²SCAN", "starting_structure": "a calculated one from the Open Quantum Materials Database"}, "values": {"refractive_index_at_long_wavelengths": 1.59, "electronic_permittivity": 2.53, "refractive_index_at_589_nm": 1.61, "refractive_index_at_589_nm_by_polarisation": {"at 14° from a": 1.6, "at 45° from b": 1.6, "at 6° from c": 1.63}, "birefringence_at_long_wavelengths": 0.027, "birefringence_at_589_nm": 0.033, "abbe_number": 40, "onset_of_direct_absorption_at_1_per_μm_eV": 4.06, "onset_above_band_gap_eV": 0.9, "onset_of_direct_absorption_at_10_per_μm_eV": 4.29, "direct_absorption_at_589_nm_per_μm": 0, "efficiency_of_an_ideal_solar_cell_0.5_μm_thick_by_direct_absorption_percent": 0.4}, "ground_state": {"method": "r²SCAN", "program": "dft", "energy_above_hull_meV_per_atom": 68, "magnetic_order": "ferromagnetic", "kind_of_order_is_decided_in_this_method": false}, "notes_on_the_results": {"notes": ["Every transition is moved up by 2.19 eV, which makes the least direct gap 3.16 eV, as in HSE06. That is also its band gap, to within 0.02 eV.", "The transition across r²SCAN's least direct gap, at Γ, is forbidden or nearly so: its Kane energy 2|p|²/m is under 0.01 eV. No transition at that point up to 3.0 eV higher has a mean Kane energy of 1 eV.", "Direct absorption that is under 1 per μm, but can still matter in a thick piece, begins at the least direct gap of 3.16 eV.", "Some polarisation reaches 1 per μm at 4.01 eV, and at 4.15 eV all of them do, a spread of 0.14 eV. The first polarisation lies nearly perpendicular to the ab plane and the last at 15° from a, 89° apart.", "Up to 10 eV, the mean ε₂, smoothed by 0.1 eV, has peaks of 0.83 at 4.4 eV and 0.53 at 5.3 eV.", "Sunlight (AM1.5G) offers 1.2 mA/cm² above the band gap of 3.15 eV, of which a film 500 nm thick on a mirror, with no reflection at its front, absorbs 0.2. With only the radiative loss of a perfect absorber with that gap, a film's efficiency would be 0.4%. That is as uncertain as the absorption near the edge.", "The shift exceeds the gap that it corrects, so the strength of the absorption near the edge is uncertain. Where that absorption is strong, the index is uncertain too, even at long wavelengths. In a magnet one shift for all transitions is crude, and those within an ion's own shell, which colour many such crystals, are missing. r²SCAN misplaces the f levels of Eu, so the transitions from or to them are unreliable.", "The remaining notes are on the crystal's structure and ground state.", "The magnetic order is undecided, since the lowest states are too close to rank with confidence.", "The gap depends on the order: in r²SCAN and on the same k-points, another state, with opposed spins and no net moment, has a gap that is 0.10 eV wider."]}, "run_times": {"this_property": ["HSE06 single point with band energies (16 atoms, 36 k-points, bands at 6 k-points, spin-polarised): 46 s on 16 vCPUs (Intel Xeon).", "r²SCAN single point with independent-particle optics (16 atoms, 192 k-points, 145 bands, k·p interpolation between the k-points, spin-polarised): 50 s on 16 vCPUs (AMD EPYC).", "r²SCAN single point with independent-particle optics (16 atoms, 192 k-points, 1 k-point for the optics, 46 empty bands, spin-polarised): 63 s on 16 vCPUs (AMD EPYC).", "Together these used 42 vCPU-minutes."]}}